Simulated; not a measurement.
{"formula": "BaSnO3", "space_group": "Pm-3m", "property": "sound speeds, the Debye temperature, and rough estimates of the thermal conductivity", "method": {"name": "Christoffel's equation for sound, starting from the crystal as relaxed in SCAN", "program": "VASP 6.6.1", "run_in": "SCAN", "by_quantity": ["Debye temperature, longitudinal speed of sound, transverse speed of sound: SCAN, from the elastic constants"], "in_general": "The elastic constants, from strained cells in the ground state's own method, give the speeds and the Debye temperature. Cahill's model gives the conductivity of a glass, and Slack's formula a rough one for the crystal, with no scattering calculated and the anharmonicity guessed from Poisson's ratio. In our test on 51 measured crystals, with r²SCAN's elastic constants, Slack's was typically off by a factor of 2.6, either way. The ground state's own program gives the stresses. Our own scripts fit the elastic constants to them, and apply the published formulas."}, "structure": {"cell": {"a": 4.128}, "sites": [["Ba", "1a", 0, 0, 0], ["Sn", "1b", 0.5, 0.5, 0.5], ["O", "3c", 0, 0.5, 0.5]], "relaxed_in": "SCAN", "starting_structure": "a measured one from the Crystallography Open Database"}, "values": {"longitudinal_sound_speed_of_a_polycrystal_in_km/s": 6.39, "shear_sound_speed_of_a_polycrystal_in_km/s": 3.79, "Debye_mean_of_the_sound_speeds_in_km/s": 4.19, "highest_sound_speed_in_any_direction_in_km/s": 6.4, "lowest_sound_speed_in_any_direction_in_km/s": 3.78, "acoustic_impedance_of_a_polycrystal_in_MRayl": 45.9, "Debye_temperature_from_the_elastic_constants_in_K": 517, "least_lattice_thermal_conductivity_at_300_K_by_Cahill's_model_in_W/(m_K)": 1.12, "lattice_thermal_conductivity_at_300_K_by_Slack's_formula_in_W/(m_K)": 37.9}, "notes_on_the_results": {"notes": ["Sound, from the elastic constants by VASP's SCAN: in a polycrystal 6.39 km/s lengthwise and 3.79 in shear, from a bulk modulus of 156 GPa, a shear modulus of 103 GPa and a density of 7.18 g/cm³. Its acoustic impedance is 45.9 MRayl.", "The three waves' speeds in km/s are 6.40, 3.78 and 3.78 along a. Over all directions they range from 3.78 to 6.40.", "Debye temperature: 517 K, from a mean speed of 4.19 km/s, which is over the single crystal's directions and weights the slowest waves most.", "Cahill's model gives 1.12 W/(m K) at 300 K for the conductivity that its lattice would have as a glass, which is roughly the least that it could have.", "Slack's formula gives 38 W/(m K) at 300 K, for 5 atoms in the primitive cell and a Grüneisen parameter of 1.41, which is only guessed from Poisson's ratio, 0.23. No scattering of phonons was calculated."]}, "run_times": {"this_calculation": ["The learned potential PET-OMat, finite-difference Hessian to precondition DFT's relaxation, 2 runs (5 atoms): 1 s each on 4 vCPUs (Intel Xeon).", "VASP, SCAN relaxation in a fixed cell for the elastic constants, 2 runs (5 atoms, 256 k-points, 1 step): 92 s to 2.0 min each on 4 vCPUs (Intel Xeon).", "Together these used 14 vCPU-minutes."]}}